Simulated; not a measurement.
{"formula": "SrVCoAs2", "space_group": "I-4m2", "property": "electric field gradients and quadrupole couplings", "method": {"name": "r²SCAN", "program": "dft", "known_error": "In our tests on 74 crystals, none a known magnet or with a U, 83 quadrupole couplings lay typically 10% from the measured ones, but small ones can be far off, and in four salts with nearly degenerate d orbitals Fe's Mössbauer splittings were mostly 1.6 to 3 times too large."}, "notes": ["The gradients are for atoms at rest. Vzz is the tensor's principal value of largest size. A coupling is the size of eQVzz/h, for the isotope's tabulated quadrupole moment Q (Stone, IAEA, INDC(NDS)-0833, 2021).", "The gradients are those of the magnetic state, whose order, uneven filling of the orbitals or slight distortion can give a site a gradient or an asymmetry that the structure's symmetry forbids. Where it makes a site's atoms differ, the largest is given. An NQR line leaves out the hyperfine field of that order, which would split it.", "The remaining notes are on the crystal's structure and ground state.", "r²SCAN puts the magnetic metals Cr, Fe and Co too low in energy beside many of their compounds, so one that has been made can seem unstable, most of all where that element is among its competing phases.", "r²SCAN can give a metal moments that are too large, or that the real one lacks, and can choose the wrong order."], "caution": "Some of these results are doubtful; see the notes after them.", "values": {"sites": {"Sr": {"Vzz_1e21_V_per_m2": -2.85, "asymmetry": 0.0, "isotope": "87Sr", "quadrupole_coupling_size_MHz": 21.0, "highest_NQR_line_MHz": 3.5}, "V": {"Vzz_1e21_V_per_m2": 1.54, "asymmetry": 0.0, "isotope": "51V", "quadrupole_coupling_size_MHz": 1.94, "highest_NQR_line_MHz": 0.415}, "Co": {"Vzz_1e21_V_per_m2": 5.18, "asymmetry": 0.0, "isotope": "59Co", "quadrupole_coupling_size_MHz": 52.7, "highest_NQR_line_MHz": 11.3}, "As": {"Vzz_1e21_V_per_m2": 6.49, "asymmetry": 0.36, "Vzz_axis": "at right angles to c", "isotope": "75As", "quadrupole_coupling_size_MHz": 48.8, "highest_NQR_line_MHz": 24.9}}}, "structure": {"cell": {"a": 3.912, "c": 13.088}, "sites": [["Sr", "2a", 0, 0, 0], ["V", "2c", 0, 0.5, 0.25], ["Co", "2d", 0, 0.5, 0.75], ["As", "4e", 0, 0, 0.3619]], "relaxed_in": "r²SCAN", "starting_structure": "a calculated one from the Alexandria database"}, "ground_state": {"method": "r²SCAN", "program": "dft", "energy_above_hull_meV_per_atom": 39, "magnetic_order": "ferrimagnetic"}, "notes_on_the_results": {"notes": ["By Löwdin's projections, As's p orbital along the axis of Vzz holds 1.32 electrons, and the two across it 1.35 each on average. These counts move charge from anions to cations, so they compare only between sites with like neighbours, and to about 0.03 electron. In our tests an imbalance of under 0.2 electron followed the gradient poorly.", "At Sr, V and Co, a coarser mesh of k-points may change the gradient by up to a quarter, or by 0.04 × 10²¹ V/m² where it is small."]}, "run_times": {"this_property": ["r²SCAN single point with electric field gradients (5 atoms, 3,969 k-points, spin-polarised): 2.3 min on 16 vCPUs (Intel Xeon).", "r²SCAN single point with electric field gradients (5 atoms, 1,944 k-points, spin-polarised): 3.5 min on 4 vCPUs (Intel Xeon).", "r²SCAN single point (5 atoms, 1,152 k-points, spin-polarised): 2.5 min on 4 vCPUs (Intel Xeon).", "Together these used 61 vCPU-minutes."]}}